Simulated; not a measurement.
{"formula": "CrNi6In", "space_group": "P4/mmm", "property": "plasma frequency and Fermi velocity", "method": {"name": "r²SCAN", "program": "The DFT code and BoltzTraP2 26.3.1", "known_error": "In our tests on 28 metals, its plasma frequencies missed the measured ones by 13% in the median and were mostly too high, most of all in the magnets Fe and FeSn, at 1.7 and 2.6 times the measured."}, "notes": ["BoltzTraP2 interpolated the bands from 500 irreducible k-points. The sums over the Fermi surface are at 300 K, without spin–orbit coupling. The plasma frequency is Drude's, unscreened. All electrons are taken to have one mean free path λ, which isn't calculated. Correlations that make electrons heavier are left out.", "These are the figures of the magnetic order that is given, and can change much with that order.", "The remaining notes are on the crystal's structure and ground state.", "r²SCAN puts the magnetic metals Cr, Fe and Co too low in energy beside many of their compounds, so one that has been made can seem unstable, most of all where that element is among its competing phases.", "r²SCAN can give a metal moments that are too large, or that the real one lacks, and can choose the wrong order."], "caution": "The crystal's structure or ground state is in some doubt; see the notes after the results.", "structure": {"cell": {"a": 3.611, "c": 7.206}, "sites": [["Cr", "1a", 0, 0, 0], ["Ni", "1c", 0.5, 0.5, 0], ["Ni", "1d", 0.5, 0.5, 0.5], ["Ni", "4i", 0, 0.5, 0.2339], ["In", "1b", 0, 0, 0.5]], "relaxed_in": "r²SCAN", "starting_structure": "a calculated one, made by putting other elements into a structure from the Materials Project or the Crystallography Open Database and relaxing it with the learned potential PET-OMat"}, "values": {"plasma_frequency_eV": 3.14, "rms_fermi_velocity_1e5_m_per_s": 2.11, "resistivity_times_mean_free_path_1e-16_ohm_m2": 13.3, "lowest_plasma_frequency_eV": 2.73, "highest_plasma_frequency_eV": 3.32, "resistivity_times_mean_free_path_along_best_axis_1e-16_ohm_m2": 12.0, "resistivity_times_mean_free_path_along_worst_axis_1e-16_ohm_m2": 17.3, "spin_polarisation_of_current_percent": -1}, "ground_state": {"method": "r²SCAN", "program": "dft", "energy_above_hull_meV_per_atom": 48, "magnetic_order": "ferrimagnetic", "kind_of_order_is_decided_in_this_method": false}, "notes_on_the_results": {"notes": ["The plasma frequency is 3.32 eV in the ab plane and 2.73 along c, with a root mean square of 3.14.", "The resistivity times λ is 12.0 × 10⁻¹⁶ Ω m² in the ab plane and 17.3 along c, with a harmonic mean of 13.3.", "The mean plasma frequency is 2.20 eV for the majority spin and 2.23 eV for the minority spin, which add in squares. In these sums the two spins have 0.90 and 0.10 states per eV and atom, with root-mean-square velocities of 1.56 and 4.85 × 10⁵ m/s. With one relaxation time, the current's spin polarisation is 1%, in favour of the minority spin.", "The remaining notes are on the crystal's structure and ground state.", "The magnetic order is undecided, since the lowest states are too close to rank with confidence."]}, "run_times": {"this_property": ["r²SCAN single point with band energies, 5 runs (8 atoms, 1,024 k-points, spin-polarised): from 17 s (bands at 90 k-points) to 30 s (bands at 320 k-points) on 16 vCPUs (AMD EPYC), summing to 2.0 min.", "BoltzTraP2, band interpolation and Boltzmann transport, 3 runs (8 atoms, 19 bands): from 11 s (90 irreducible k-points) to 15 s (500 irreducible k-points) on 4 vCPUs (AMD EPYC), summing to 37 s.", "Together these used 35 vCPU-minutes."]}}